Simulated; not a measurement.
{"material": "amorphous SiO₂/largely crystalline HfO₂ with an oxide layer of 75% Al and 25% Zr", "family": "dipole layers between amorphous silica and largely crystalline hafnia", "design": {"dopant": "Al", "codopant": "Zr", "share": 25}, "added_cations_1e14_per_cm2": {"Al": 5.44, "Zr": 1.81}, "method": "Learned potentials made this structure. NEP89 quenched the two films, and PET-MAD relaxed them, and then, with every mass set to 25 u, melted the middle of the stack at 5000 K, held it at 3200 K for 4.5 ps, cooled it to 1400 K in 9 ps and then to 100 K, and relaxed it. r²SCAN at 500 eV (PAW, Γ point, dipole correction) then relaxed it for up to 12 steps, towards 0.12 eV/Å. Atoms tagged 0 stayed where the potentials put them, and those tagged 2 moved as one body. The undoped stacks' and crystalline oxides' values were calculated beforehand in the DFT code, with the same PAW files. A threshold shift is the vacuum step of a blank, which is the same stack with a layer of HfO₂, less this stack's.", "check_against_measurements": "This method missed its check: for six elements, differences between mean shifts were 0.32 V off, where 0.25 was allowed and predicting no change gives 0.44. That supports a large change's direction, and not its size. The other quantities are unchecked. Measured with Al alone, in other stacks: +40 mV for each 10¹⁴/cm² (Suarez-Segovia et al., IEEE Electron Device Letters), and +0.12 V for 0.56 nm of its oxide (Zheng et al., IEEE Transactions on Electron Devices, 2022). No measured shift was compared for Zr.", "limits": "There is no silicon channel, gate metal or fixed charge, and the layer was put at the interface by hand. The potentials have no explicit long-range electrostatics. PET-MAD's energies favour large dipoles more than r²SCAN's do, so it probably exaggerates differences between layers. The slab's free faces can set its gap. The melt's height is fixed by an assumed volume for each oxide, which the added thickness mostly repeats.", "note": "This is one small glass. Its step scatters from glass to glass by 0.6 to 1.2 V, depending on the layer, so only the mean of many is a prediction. A state's shares are as the DFT code divides it among the atoms, and another division would give other shares.", "zero_of_the_shifts": "The blank only adds HfO₂ to HfO₂, which should shift nothing, yet its vacuum step lies 0.26 ± 0.05 V from that of the stack with no layer, for an unknown cause. So the zero of these shifts is unsure by about that much, and those from the blank were mostly more negative than the measured ones.", "threshold_shift_of_all_cells_V": {"mean": 0.137, "standard_error": 0.077, "cells": 126, "mean_from_the_stack_with_no_layer": 0.397}, "r2SCAN": {"vacuum_step_hafnia_less_silica_eV": -0.943, "slab_gap_eV": 4.442, "highest_filled_state_shares": {"Si": 0.0, "O": 0.95, "Hf": 0.05, "Al": 0.0, "Zr": 0.0}, "lowest_empty_state_shares": {"Si": 0.0, "O": 0.39, "Hf": 0.53, "Al": 0.01, "Zr": 0.07}, "threshold_shift_V": -0.537, "largest_force_left_eV_per_angstrom": 0.087, "dopants": {"Al": {"effective_coordination_number": 4.35, "oxygen_bond_angstrom": 1.816, "share_of_its_oxygens_on_Si": 0.39, "share_of_its_oxygens_on_Hf": 0.56}, "Zr": {"effective_coordination_number": 4.59, "oxygen_bond_angstrom": 2.038, "share_of_its_oxygens_on_Si": 0.22, "share_of_its_oxygens_on_Hf": 0.67}}, "Si_O_Si_bridges": 45, "oxygens_on_one_Si": 7, "O_O_bonds": 0}, "structure_from_the_learned_potentials": {"cell_angstrom": [10.5, 10.5, 29.0], "elements": "Si O Si O O O O O O Si O O Si O O O Si O O O Si O O O Si O O O O O Si O Si Si Si Si Si Si O O O O O Si Si O O O Si O O Si O Si Si O O Si O Si O O O O Si O O O O O Si O O Hf O O O O O O O O Hf Hf O Hf O O Hf O O O O O O O O O Hf Hf Hf Hf Hf Hf Hf O Hf O O O O O Hf Hf Hf Hf O O O Hf O O O Hf O O O Hf O O O O O Hf Hf O O O O Hf O Hf O O Al Al O Al O Al O O Zr O Al O O Zr Al O O O O O O", "tags": "001010011000010001111111000001010000111000110110110101100110010001101110211221221112112121212112221212111221111211212211222211222212122112121221111111111111111111111", "positions_angstrom": [[4.132, 8.754, 6.097], [2.688, 8.373, 5.396], [7.827, 9.653, 13.919], [7.721, 10.191, 6.459], [8.567, 8.761, 12.782], [3.812, 10.216, 6.705], [1.936, 1.716, 6.216], [4.157, 3.139, 10.306], [5.346, 6.981, 11.458], [5.612, 3.394, 6.809], [0.353, 2.418, 8.306], [10.269, 0.332, 6.812], [8.254, 7.881, 8.633], [9.297, 3.095, 10.485], [8.756, 3.938, 8.068], [3.432, 5.638, 8.516], [9.342, 2.672, 8.899], [1.753, 3.001, 10.434], [0.88, 4.923, 12.302], [6.358, 2.069, 10.868], [3.927, 7.772, 11.495], [6.384, 4.766, 10.534], [6.368, 2.716, 13.489], [1.413, 6.186, 10.051], [0.407, 1.832, 6.767], [3.043, 1.366, 8.485], [9.001, 9.326, 8.616], [4.945, 4.82, 6.386], [0.233, 7.231, 5.717], [7.128, 8.579, 14.999], [9.237, 6.753, 6.156], [3.426, 7.929, 9.96], [8.638, 3.799, 6.441], [2.546, 6.866, 9.141], [3.883, 5.871, 6.961], [1.753, 7.31, 6.243], [1.258, 6.376, 11.635], [6.68, 1.505, 12.396], [3.064, 0.761, 10.936], [9.83, 2.774, 5.94], [2.514, 5.866, 6.065], [5.71, 3.415, 8.414], [0.356, 2.392, 12.501], [1.529, 3.376, 11.986], [7.04, 8.724, 6.239], [8.335, 1.6, 12.357], [4.137, 9.203, 12.165], [8.46, 1.379, 8.421], [5.719, 3.35, 10.039], [8.893, 10.489, 14.752], [4.424, 7.41, 6.985], [9.028, 7.245, 12.654], [5.634, 8.903, 5.435], [6.742, 6.289, 10.987], [9.334, 2.81, 12.129], [9.16, 6.843, 7.778], [8.917, 5.226, 5.728], [3.009, 2.052, 9.972], [7.667, 7.196, 9.973], [3.354, 1.25, 6.917], [6.888, 8.104, 7.761], [7.904, 7.051, 17.539], [7.098, 3.296, 6.144], [4.581, 2.198, 6.405], [8.854, 0.055, 7.571], [2.156, 0.01, 13.306], [3.132, 1.878, 15.27], [1.863, 7.658, 7.862], [7.774, 6.283, 12.244], [2.673, 6.95, 12.221], [3.478, 0.183, 12.388], [8.114, 7.74, 5.493], [9.106, 1.526, 23.55], [6.377, 1.586, 17.933], [5.469, 5.844, 18.597], [6.298, 1.524, 23.6], [9.107, 5.028, 23.548], [7.981, 8.647, 19.904], [1.368, 3.275, 21.789], [3.863, 8.525, 23.551], [7.228, 4.587, 15.738], [4.033, 9.668, 15.214], [1.633, 8.53, 17.86], [10.402, 10.273, 23.177], [7.894, 5.094, 19.972], [3.689, 3.092, 19.41], [3.858, 1.531, 23.546], [8.891, 2.586, 15.694], [7.735, 1.526, 22.077], [4.984, 3.222, 17.857], [3.899, 6.774, 21.592], [6.182, 1.886, 15.824], [9.113, 8.527, 23.551], [7.617, 3.249, 17.976], [1.207, 6.617, 18.189], [3.855, 5.029, 23.552], [6.296, 5.024, 23.602], [3.892, 3.282, 21.591], [5.033, 4.888, 16.65], [5.152, 6.775, 23.177], [7.782, 6.641, 15.666], [2.486, 5.026, 22.075], [8.869, 3.247, 19.561], [7.075, 6.883, 19.345], [3.791, 6.761, 19.325], [6.618, 3.276, 21.788], [10.404, 6.775, 23.173], [10.06, 3.96, 18.106], [5.343, 8.161, 19.703], [1.325, 8.826, 15.979], [9.651, 5.292, 16.053], [9.144, 3.274, 21.594], [1.229, 4.897, 17.238], [1.268, 1.276, 18.358], [7.734, 5.026, 22.077], [4.259, 9.948, 19.362], [9.146, 10.274, 21.593], [1.048, 5.026, 23.598], [5.031, 1.353, 19.476], [8.986, 10.355, 19.413], [1.047, 1.524, 23.604], [6.304, 8.527, 23.603], [6.621, 10.274, 21.785], [5.147, 3.276, 23.175], [2.785, 3.342, 12.936], [0.569, 1.035, 16.419], [6.622, 6.777, 21.79], [5.154, 10.274, 23.175], [1.371, 10.276, 21.789], [3.897, 10.272, 21.594], [0.242, 9.773, 18.664], [9.147, 6.777, 21.591], [3.202, 5.351, 17.051], [2.49, 8.527, 22.077], [2.484, 1.526, 22.078], [2.546, 1.505, 19.98], [2.985, 4.968, 19.929], [1.374, 6.777, 21.783], [1.28, 4.419, 15.122], [10.398, 3.274, 23.177], [2.761, 10.424, 17.882], [7.739, 8.526, 22.078], [1.054, 8.524, 23.6], [2.699, 8.521, 19.886], [9.319, 0.908, 16.124], [10.176, 4.931, 14.33], [6.708, 0.003, 13.102], [4.849, 2.11, 14.577], [4.442, 3.929, 14.968], [2.736, 3.515, 14.656], [5.723, 6.689, 15.885], [9.387, 6.608, 14.115], [2.174, 0.0, 15.269], [8.318, 0.51, 17.563], [7.37, 2.988, 14.885], [10.199, 1.645, 19.531], [9.037, 3.94, 13.321], [5.198, 8.697, 16.317], [8.757, 3.97, 16.823], [5.649, 10.099, 17.727], [7.708, 1.511, 19.911], [3.733, 8.003, 17.601], [10.419, 7.253, 11.835], [4.596, 1.183, 13.025], [2.08, 3.136, 18.039]]}, "structure_after_r2SCAN": {"cell_angstrom": [10.5, 10.5, 29.0], "elements": "Si O Si O O O O O O Si O O Si O O O Si O O O Si O O O Si O O O O O Si O Si Si Si Si Si Si O O O O O Si Si O O O Si O O Si O Si Si O O Si O Si O O O O Si O O O O O Si O O Hf O O O O O O O O Hf Hf O Hf O O Hf O O O O O O O O O Hf Hf Hf Hf Hf Hf Hf O Hf O O O O O Hf Hf Hf Hf O O O Hf O O O Hf O O O Hf O O O O O Hf Hf O O O O Hf O Hf O O Al Al O Al O Al O O Zr O Al O O Zr Al O O O O O O", "tags": "001010011000010001111111000001010000111000110110110101100110010001101110211221221112112121212112221212111221111211212211222211222212122112121221111111111111111111111", "positions_angstrom": [[4.132, 8.754, 6.097], [2.688, 8.373, 5.396], [7.908, 9.562, 13.858], [7.721, 10.191, 6.459], [8.618, 8.66, 12.708], [3.812, 10.216, 6.705], [1.936, 1.716, 6.216], [4.149, 3.158, 10.302], [5.382, 6.908, 11.453], [5.612, 3.394, 6.809], [0.353, 2.418, 8.306], [10.269, 0.332, 6.812], [8.254, 7.881, 8.633], [9.302, 3.089, 10.48], [8.756, 3.938, 8.068], [3.432, 5.638, 8.516], [9.342, 2.672, 8.899], [1.746, 2.922, 10.439], [0.908, 4.846, 12.345], [6.331, 1.994, 10.806], [3.972, 7.711, 11.491], [6.422, 4.709, 10.529], [6.44, 2.682, 13.422], [1.465, 6.11, 10.059], [0.407, 1.832, 6.767], [3.043, 1.366, 8.485], [9.001, 9.326, 8.616], [4.945, 4.82, 6.386], [0.233, 7.231, 5.717], [7.261, 8.473, 14.951], [9.237, 6.753, 6.156], [3.436, 7.906, 9.971], [8.638, 3.799, 6.441], [2.546, 6.866, 9.141], [3.883, 5.871, 6.961], [1.753, 7.31, 6.243], [1.313, 6.296, 11.642], [6.613, 1.408, 12.355], [3.166, 0.718, 10.899], [9.83, 2.774, 5.94], [2.514, 5.866, 6.065], [5.71, 3.415, 8.414], [0.331, 2.307, 12.48], [1.526, 3.272, 11.992], [7.04, 8.724, 6.239], [8.3, 1.513, 12.269], [4.22, 9.147, 12.13], [8.46, 1.379, 8.421], [5.722, 3.311, 10.033], [9.002, 10.408, 14.639], [4.424, 7.41, 6.985], [9.094, 7.151, 12.607], [5.634, 8.903, 5.435], [6.779, 6.229, 10.973], [9.31, 2.712, 12.097], [9.16, 6.843, 7.778], [8.917, 5.226, 5.728], [3.039, 2.03, 9.974], [7.67, 7.171, 9.961], [3.354, 1.25, 6.917], [6.888, 8.104, 7.761], [8.017, 6.896, 17.483], [7.098, 3.296, 6.144], [4.581, 2.198, 6.405], [8.854, 0.055, 7.571], [2.29, 0.003, 13.279], [3.32, 1.752, 15.226], [1.863, 7.658, 7.862], [7.841, 6.186, 12.204], [2.724, 6.882, 12.227], [3.59, 0.137, 12.343], [8.114, 7.74, 5.493], [9.207, 1.355, 23.433], [6.497, 1.441, 17.818], [5.575, 5.689, 18.511], [6.398, 1.352, 23.483], [9.208, 4.857, 23.43], [8.082, 8.491, 19.794], [1.468, 3.104, 21.671], [3.964, 8.353, 23.434], [7.363, 4.476, 15.664], [4.176, 9.532, 15.093], [1.743, 8.391, 17.756], [10.502, 10.102, 23.059], [7.979, 4.918, 19.867], [3.801, 2.92, 19.297], [3.958, 1.36, 23.429], [9.06, 2.486, 15.622], [7.836, 1.354, 21.96], [5.109, 3.077, 17.766], [3.999, 6.603, 21.474], [6.373, 1.804, 15.717], [9.214, 8.355, 23.433], [7.741, 3.102, 17.869], [1.373, 6.476, 18.138], [3.955, 4.857, 23.434], [6.397, 4.853, 23.484], [3.993, 3.11, 21.474], [5.18, 4.757, 16.584], [5.252, 6.604, 23.06], [7.914, 6.526, 15.61], [2.587, 4.855, 21.958], [8.97, 3.088, 19.456], [7.171, 6.726, 19.277], [3.859, 6.582, 19.18], [6.718, 3.104, 21.67], [10.505, 6.604, 23.055], [10.184, 3.836, 18.043], [5.44, 8.007, 19.579], [1.434, 8.683, 15.868], [9.768, 5.199, 15.998], [9.244, 3.103, 21.476], [1.366, 4.744, 17.2], [1.364, 1.115, 18.275], [7.835, 4.854, 21.959], [4.373, 9.778, 19.248], [9.247, 10.102, 21.476], [1.149, 4.854, 23.481], [5.13, 1.188, 19.352], [9.087, 10.191, 19.302], [1.148, 1.353, 23.487], [6.404, 8.355, 23.485], [6.722, 10.103, 21.667], [5.248, 3.104, 23.057], [2.793, 3.177, 12.912], [0.692, 0.9, 16.329], [6.723, 6.605, 21.673], [5.255, 10.102, 23.058], [1.472, 10.104, 21.671], [3.998, 10.101, 21.476], [0.348, 9.614, 18.567], [9.248, 6.605, 21.473], [3.346, 5.214, 17.022], [2.591, 8.355, 21.96], [2.584, 1.354, 21.96], [2.657, 1.327, 19.862], [3.063, 4.79, 19.812], [1.474, 6.606, 21.665], [1.381, 4.273, 15.092], [10.498, 3.103, 23.06], [2.858, 10.271, 17.731], [7.84, 8.354, 21.961], [1.155, 8.352, 23.482], [2.808, 8.373, 19.763], [9.443, 0.799, 16.026], [10.288, 4.815, 14.279], [6.768, -0.101, 13.074], [5.013, 2.063, 14.543], [4.527, 3.852, 14.89], [2.837, 3.366, 14.628], [5.861, 6.552, 15.801], [9.492, 6.485, 14.042], [2.328, -0.13, 15.249], [8.448, 0.359, 17.446], [7.599, 2.938, 14.705], [10.293, 1.481, 19.428], [9.023, 3.8, 13.355], [5.321, 8.553, 16.215], [8.882, 3.856, 16.751], [5.768, 9.954, 17.611], [7.801, 1.345, 19.788], [3.838, 7.867, 17.481], [10.481, 7.184, 11.786], [4.764, 1.14, 12.919], [2.203, 2.96, 17.922]]}, "run_times": ["melt and quench of 2 cells with the learned potential PET-MAD, 64 runs (165 atoms): 2,112 to 6,407 s each on 4 vCPUs (AMD EPYC, Intel Xeon).", "r²SCAN relaxation, 128 runs (165 atoms): 99 to 1,020 s each on 16 vCPUs (AMD EPYC, Intel Xeon).", "HSE06 single point, 3 runs (165 atoms): 383 to 416 s each on 16 vCPUs (AMD EPYC)."]}